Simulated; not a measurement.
{"formula": "Sc8AsTe4Se3", "space_group": "R-3m", "property": "optical response and colour of a metal", "method": {"name": "r²SCAN", "program": "dft", "known_error": "In our tests on 21 metals, its reflectance near 633 nm missed the measured one by 4 percentage points in the median, but by 19 to 28 in copper, TiN and AuAl₂, and in an earlier test by 38 in VN."}, "notes": ["The spectrum is that of independent particles, without local fields or spin–orbit coupling. The free electrons' damping isn't calculated, but taken as 0.1 eV. The transitions between bands are smeared by 0.1 eV, and their lifetimes, which would smooth peaks and dips, are left out.", "A reflectance is a flat surface's at normal incidence, and the colour is that of its mirror reflection in daylight. They and ε are means over polarisations. The film is free-standing and has that mean ε, and the sunlight is AM1.5G. The sphere is far smaller than the wavelength, and a value for a range is a mean over photon energy. The dip is the lowest clear local minimum from 390 to 750 nm, and its place is only rough.", "The lowest plasmon is taken as the first energy at which ε₁ rises through zero with an ε₂ under 2, or under 5 if that zero is sharp. The strongest peak of energy loss can lie far higher. Over 8 eV ε₁ often grazes zero, so the plasmon can be many eV wide, and another zero could have counted. Its energy hasn't been tested against measurement."], "values": {"unscreened_plasma_energy_of_free_electrons_eV": 2.85, "least_unscreened_plasma_energy_over_polarisations_eV": 1.98, "polarisation_of_plasmon_and_onset": "across c", "lowest_plasmon_eV": 17.36, "interband_onset_eV": null, "reflectance_percent": {"450 nm": 24, "550 nm": 25, "633 nm": 33, "650 nm": 35}, "permittivity_at_633_nm": {"ε1": 0.2, "ε2": 6.5}, "dip_in_reflectance": {"wavelength_nm": 490, "reflectance_percent": 22}, "interband_ε2": {"0.5 eV": 51, "0.75 eV": 12, "1 eV": 7.3, "1.25 eV": 11, "1.5 eV": 16, "2 eV": 6.2, "3 eV": 5.4, "5 eV": 8.3}, "colour_CIELAB": {"L*": 59, "a*": 8, "b*": 5, "C*": 9}, "sunlight_absorbed_by_an_opaque_piece_percent": 55, "daylight_through_a_10_nm_film_percent": 58, "width_of_hyperbolic_range_eV": 0.59, "absorption_of_a_small_sphere_in_water_um2_per_um3": {"400 to 700 nm": 18, "700 to 1350 nm": 13}, "mean_interband_ε2_from_800_to_2500_nm": 15}, "structure": {"cell": {"a": 7.979, "c": 19.931}, "sites": [["Sc", "6c", 0, 0, 0.2628], ["Sc", "18h", 0.1634, 0.8366, 0.0703], ["As", "3a", 0, 0, 0], ["Te", "3b", 0, 0, 0.5], ["Te", "9d", 0.5, 0, 0.5], ["Se", "9e", 0.5, 0, 0]], "relaxed_in": "r²SCAN", "starting_structure": "a calculated one from the Alexandria database"}, "ground_state": {"method": "r²SCAN", "program": "dft", "energy_above_hull_meV_per_atom": 47, "magnetic_order": "none"}, "notes_on_the_results": {"notes": ["The free electrons' plasma energy is 2.85 eV (3.2 across c and 2.0 along c). The plasmon is given for light polarised across c, where the crystal conducts best. That polarisation's ε₁ first rises through zero at 1.85 eV, but with an ε₂ of 5.4 that is too damped to count as a plasmon. The lowest zero that is sharp, or has little loss, is the plasmon at 17.36 eV.", "Up to 8 eV, the mean ε₂ of the transitions between bands has local peaks of 17 at 1.4 eV and 9.3 at 4.3 eV. For light polarised across c, the ε₂ of the transitions between bands is already over 1 at 0.3 eV, the lowest energy that is looked at, so no onset is given. A clear window, in which it stays under 1 just above the plasmon, is looked for only where the plasmon lies under 5 eV.", "At 633 nm, by axis, ε is 0.77 + 5.2i across c and −0.94 + 9.1i along c. Depending on the polarisation, it reflects 29% across c and 43% along c, a contrast of 14 points.", "Between 0.5 and 5 eV, a small sphere of it in water absorbs with its most prominent peak at 1.88 eV, where its cross-section for each volume is 23 μm² per μm³ and ε is 0.21 + 5.3i for the polarisation that absorbs most. By 5 eV that cross-section has risen further, to 45. The sphere's plasmon needs ε₁ near −3.5 and a small ε₂.", "From 0.62 eV to 1.21 eV the crystal is hyperbolic: ε₁ is negative for one polarisation and positive for another, and in both larger in size than ε₂. The loss matters least at 0.92 eV, where ε is −23 + 9.2i across c and 18 + 7.7i along c. Its lower end is set by the positive ε₁, and just beyond it ε is 6.8 + 7.5i along c. Its upper end is set by the negative ε₁, and just beyond it ε is −6.7 + 6.8i across c."]}, "run_times": {"this_property": ["r²SCAN single point with independent-particle optics (16 atoms, 6×6×6 k-mesh, 252 bands, k·p interpolation between the k-points): 4.0 min on 4 vCPUs (AMD EPYC)."]}}